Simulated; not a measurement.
{"formula": "K2TcN3", "space_group": "Cmcm", "property": "relaxed structure and formation energy", "method": {"name": "r²SCAN", "program": "dft", "known_error": "On compounds other than oxides and halides in our tests, it missed measured formation enthalpies by 0.06 eV per atom and volumes by 1.6% on average. Its competing phases and elements may have used any of our builds. Put on one zero, their energies agreed within 0.13 meV per atom in nine of ten, but about one magnetic run in fifty ended in another state."}, "notes": ["A learned potential took the relaxation's first steps, and DFT finished it. No distortion of lower symmetry was looked for, except any that an order of spins or orbitals brings, so the crystal may be unstable against one.", "The hull is built from a list of measured and predicted phases of these elements, in the same method. Most of those were relaxed by a learned potential and then loosely by DFT, which in a few left the potential's cell as it was.", "In our tests the cohesive energies of 22 transition metals missed by 0.4 eV per atom on average, and a compound carries its elements' errors in proportion.", "The density takes Tc's mass number as 98.", "A label such as N1 counts that element's sites, in the structure's order.", "The formation energy is relative to bcc K, hcp Tc and N₂ molecules.", "Our list of phases has no other structure of this formula, so none was compared.", "Technetium has no stable isotope, so this crystal is radioactive."], "caution": "Some of these results are doubtful; see the notes after them.", "values": {"formation_energy_eV_per_atom": -0.317, "energy_above_hull_meV_per_atom": 12, "cohesive_energy_eV_per_atom": 4.04, "band_gap_eV": 0.62, "gap_is_direct": false, "least_direct_gap_eV": 0.74, "density_g_per_cm3": 3.02, "volume_Å3_per_atom": 20.02, "magnetic_order": "none", "dimensions_of_bonding": 3, "is_polar": false, "nearest_neighbours_Å": {"Tc–N": 1.73, "K–N": 2.75}, "neighbours": {"K": "6 N at 2.75 to 3.05 Å", "Tc": "4 N (2 at 1.73 and 2 at 1.87 Å) [TcN₄ tetrahedron]", "N1": "2 Tc at 1.87 Å (180° apart) and 4 K at 3.05 Å", "N2": "1 Tc at 1.73 Å and 4 K (1 at 2.75, 1 at 2.78 and 2 at 3.02 Å)"}, "shortest_distances_of_other_pairs_Å": {"K–Tc": 3.56, "K–K": 3.59, "Tc–Tc": 3.74}, "lowest_mixture_of_other_formulas": [{"formula": "K3TcN3", "space_group": "P2_1/c", "share_of_atoms": 0.583, "formation_energy_eV_per_atom": -0.389, "structure_is_from": "Alexandria"}, {"formula": "KTcN2", "space_group": "Pbca", "share_of_atoms": 0.333, "formation_energy_eV_per_atom": -0.3, "structure_is_by_analogy": true}, {"formula": "N2", "space_group": "Pa-3", "share_of_atoms": 0.083, "formation_energy_eV_per_atom": -0.016, "structure_is_from": "the Materials Project"}], "energy_above_that_mixture_meV_per_atom": 12}, "structure": {"cell": {"a": 11.836, "b": 6.79, "c": 5.977}, "sites": [["K", "8g", 0.1516, 0.2879, 0.25], ["Tc", "4c", 0, 0.8345, 0.25], ["N", "4a", 0, 0, 0], ["N", "8g", 0.1201, 0.6886, 0.25]], "relaxed_in": "r²SCAN", "before_relaxation": {"source": "a calculated one from the Alexandria database", "space_group": "Cmc2_1", "cell": {"a": 11.972, "b": 6.889, "c": 6.052}, "sites": [["K", "8b", 0.1523, 0.2083, 0], ["Tc", "4a", 0, 0.3367, 0.4992], ["N", "4a", 0, 0.4939, 0.2432], ["N", "8b", 0.1205, 0.1899, 0.5027]]}}, "notes_on_the_results": {"notes": ["With a gap as narrow as this crystal's, r²SCAN can put the wrong valley lowest, as it does in Ge.", "The crystal's relaxation began in space group Cmc2_1 with 12 atoms in the primitive cell, and ended within 0.03 Å of the higher symmetry of space group Cmcm.", "Through its 4 N, Tc shares corners with 2 Tc (Tc–N–Tc 180°). That count leaves out K.", "No moments survive from a start with parallel spins.", "The band gap is indirect, from a point near k = (0, 0.52, 0) to the zone-boundary point k = (1, 0, 0). The least direct gap lies at a point near k = (1, 0.06, 0). Here k is in the reciprocal axes of the conventional cell.", "At its size, the gap in r²SCAN is typically 20 to 40% too narrow, by our tests, and can be under half the real one."]}, "run_times": {"relaxation_and_ground_state": ["The learned potential PET-MAD, first guess at the structure, which DFT may not use (12 atoms): 12 s on 4 vCPUs (Intel Xeon).", "r²SCAN single point, 2 runs (12 atoms): 19 s (48 k-points, spin-polarised) and 44 s (192 k-points) on 4 vCPUs (Intel Xeon).", "r²SCAN relaxation, 2 runs (12 atoms): 12 s (160 k-points, 2 steps) and 13 s (96 k-points, 7 steps) on 16 vCPUs (Intel Xeon).", "r²SCAN single point with band energies (12 atoms, 96 k-points, bands at 114 k-points): 8 s on 16 vCPUs (Intel Xeon).", "r²SCAN single point with band energies, 2 runs (12 atoms, 96 k-points): 13 s (bands at 10 k-points) and 23 s (bands at 15 k-points) on 4 vCPUs (Intel Xeon).", "Together these used 16 vCPU-minutes."]}}